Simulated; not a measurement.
{"formula": "SrYb4Si5O17", "space_group": "P2_1/m", "property": "band gap", "method": {"name": "HSE06, without phonons or spin–orbit coupling", "program": "dft", "known_error": "In our tests HSE06 gave no result for about one crystal in 500."}, "notes": ["The remaining notes are on the crystal's structure and ground state.", "r²SCAN binds trivalent Yb too weakly, by about 0.6 eV for each Yb atom beyond its usual error, and divalent YbCl₂ by 0.4, in our tests against measurement. It also puts Yb's filled 4f levels too high, which narrows the gap of a compound of divalent Yb or closes it.", "Beside the open 4f shell of trivalent Ce, Eu or Yb, the gap in r²SCAN usually opens at the 4f levels, and was 4 to 8 times too narrow in our tests on five oxides.", "With spin–orbit coupling a gap in r²SCAN is usually too narrow, so it needn't be nearer the real one than the gap without.", "r²SCAN can choose the wrong magnetic order, or give one to a crystal that really has none."], "caution": "The crystal's structure or ground state is in some doubt; see the notes after the results.", "structure": {"cell": {"a": 5.475, "b": 19.483, "c": 6.79, "beta": 106.48}, "sites": [["Sr", "2e", 0.2476, 0.25, 0.2725], ["Yb", "4f", 0.3009, 0.0398, 0.615], ["Yb", "4f", 0.35, 0.6587, 0.0259], ["Si", "2e", 0.0686, 0.25, 0.7669], ["Si", "4f", 0.1981, 0.0619, 0.0956], ["Si", "4f", 0.2301, 0.6354, 0.5034], ["O", "2a", 0, 0, 0], ["O", "2e", 0.3602, 0.25, 0.9129], ["O", "2e", 0.8694, 0.25, 0.9045], ["O", "4f", 0.0238, 0.1832, 0.6141], ["O", "4f", 0.0461, 0.131, 0.1177], ["O", "4f", 0.1027, 0.5621, 0.5297], ["O", "4f", 0.3701, 0.0744, 0.937], ["O", "4f", 0.3779, 0.034, 0.3143], ["O", "4f", 0.3768, 0.6734, 0.7142], ["O", "4f", 0.4137, 0.6291, 0.3521]], "relaxed_in": "r²SCAN", "starting_structure": "a calculated one from the Materials Project"}, "values": {"band_gap_eV": null}, "ground_state": {"method": "r²SCAN", "program": "dft", "energy_above_hull_meV_per_atom": 1, "band_gap_eV": 0.92, "band_gap_with_spin_orbit_eV": 0.77, "magnetic_order": "antiferromagnetic", "kind_of_order_is_decided_in_this_method": false}, "notes_on_the_results": {"notes": ["HSE06 gave no result. The electrons did not reach self-consistency.", "The remaining notes are on the crystal's structure and ground state.", "The magnetic order is undecided, since the lowest states are too close to rank with confidence.", "The ground state's band edges weren't searched for again with spin–orbit coupling, so its gap with that may be too wide."]}, "run_times": {"this_property": ["HSE06 single point with band energies, with its SCF unconverged, 2 runs (54 atoms, 12 k-points, bands at 6 k-points, spin-polarised): 3.9 to 7.7 min each on 32 vCPUs (AMD EPYC)."]}}